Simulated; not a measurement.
{"formula": "La2WO6", "space_group": "P2_1/c", "property": "orbital make-up of the electronic states", "method": {"name": "r²SCAN, with Löwdin's projections of the states", "program": "our DFT code", "known_error": "In our tests on 61 crystals, our DFT code and VASP agreed within 0.05 eV on a centre and 1 point on a share nine times in ten, but another choice of orbitals often changes a share by 10 to 60% of itself, and typically moves a centre by 0.1 eV, or by 0.3 for an early metal's d and 0.7 for a metal's p."}, "notes": ["Our DFT code projects the states on free atoms' orbitals, made orthogonal by Löwdin's method, and our own script averages over energy, so counts and shares are approximate.", "A shell's centre is the mean energy of the middle 80% of its filled states, over all its element's atoms, and its marks are the means around their 10% and 90% points. Its count includes its share of the bonds, so a formally empty shell has one too.", "What a shell has below the lowest energy that is counted, as in the 2s bands of N, O and F, is left out, so its count can be short.", "Energies are from the valence-band top, and states are counted down to −12 eV. A shell may have gaps between its marks, so its centre is a mean and needn't be a level. Weight in a distant band can pull a mark far out, and the centre too.", "The shares of the highest filled and the lowest empty state are means over any states that are degenerate with them. Those within 0.3 eV can differ, since a flatter band nearby can outweigh that state.", "The rest of the states lies in shells that aren't named, such as most elements' outer s, or in no orbital, as between the atoms. Most metals' empty p shells aren't projected on, so their neighbours' counts and shares take in part of that weight.", "The d shell of La is wide enough to take in part of the neighbours' states, so its weight in the filled states can be too high.", "The f shell of La is empty in the free atom, so its count is mixed in from other states, and its weight in the filled states depends much on the projection.", "r²SCAN puts the empty f levels of La too low, so their share of the lowest empty states can be too high.", "These states are calculated without spin–orbit coupling, which would split W 5d.", "The remaining notes are on the crystal's structure and ground state.", "In a wide-gap oxide of Ti, V, Nb, Ta, Mo or W, the gap in r²SCAN is typically 0 to 15% below the measured edge of absorption, by our tests."], "values": {"filled_shells": {"La 5d": {"electrons_per_atom": 1.1, "centre_eV": -2.53, "lower_mark_eV": -4.2, "upper_mark_eV": -0.9}, "La 4f": {"electrons_per_atom": 0.2, "centre_eV": -1.51, "lower_mark_eV": -3.6, "upper_mark_eV": -0.4}, "W 5d": {"electrons_per_atom": 3.0, "centre_eV": -3.97, "lower_mark_eV": -4.4, "upper_mark_eV": -3.3}, "O 2p": {"electrons_per_atom": 4.8, "centre_eV": -1.89, "lower_mark_eV": -4.1, "upper_mark_eV": -0.4}}, "shares_within_0.3_eV_of_the_valence_band_top_percent": {"O 2p": 94, "La 5d": 2, "La 4f": 1, "the rest": 2}, "shares_within_0.3_eV_of_the_conduction_band_bottom_percent": {"W 5d": 54, "O 2p": 24, "La 4f": 9, "La 5d": 9, "the rest": 4}, "shares_of_the_highest_filled_state_percent": {"O 2p": 96, "La 5d": 1, "La 4f": 1, "the rest": 2}, "shares_of_the_lowest_empty_state_percent": {"W 5d": 53, "O 2p": 21, "La 4f": 12, "La 5d": 8, "the rest": 6}}, "structure": {"cell": {"a": 5.6, "b": 6.224, "c": 9.266, "beta": 121.77}, "sites": [["La", "4e", 0.2873, 0.0818, 0.7529], ["W", "2a", 0, 0, 0], ["O", "4e", 0.084, 0.0656, 0.2234], ["O", "4e", 0.216, 0.7386, 0.0808], ["O", "4e", 0.3331, 0.1518, 0.0477]], "relaxed_in": "r²SCAN", "starting_structure": "a calculated one from the Alexandria database"}, "ground_state": {"method": "r²SCAN", "program": "our DFT code", "energy_above_hull_meV_per_atom": 61, "magnetic_order": "none"}, "notes_on_the_results": {"notes": ["The remaining notes are on the crystal's structure and ground state.", "The crystal lies 61 meV per atom above another structure of this formula, one from the Materials Project in space group P2_12_12_1."]}, "run_times": {"this_property": ["Our DFT code, r²SCAN single point with density of states (18 atoms, 80 k-points, 630-point k-mesh for the density of states): 39 s on 16 vCPUs (AMD EPYC)."]}}